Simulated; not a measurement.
{"step": "Si–Si + H₂ → Si–H + H–Si", "site": "a vacancy of O", "place": "0.4 Å into the amorphous SiO₂ from interface 1, the Si face, (0001), of 4H-SiC under nitrided SiO₂", "stack": "nitrided SiO₂ on the polar faces of 4H-SiC", "series": ["the reactions of one O vacancy (at O268, a vacancy of O) in a stack of nitrided SiO₂ on the polar faces of 4H-SiC, by the reagent"], "model": "The clean cell has 283 atoms and is 11.1 × 11.1 Å in the plane. It repeats 15 Å of 4H-SiC and 12 Å of amorphous SiO₂, with no vacuum. In the plane the 4H-SiC has r²SCAN's lattice constant (a = 3.078 Å). The film is one small, fully bonded network of about 2.3 g/cm³, which stands in for the glass. It has five N atoms near interface 1, but its band edges and permittivity are taken as the pure oxide's. Interface 1 has six Si–O and five Si–N bonds to the film, with one C adatom on three Si. Interface 2 has three C–Si and three C–O bonds to the film, with eight threefold N atoms in place of C. The cell is one of 48 networks that were annealed by switching bonds under a model of springs, with three H atoms on chosen sorts of site. The learned potential PET-MAD relaxed the lowest, and r²SCAN chose among eight for a low energy, a clean gap, a small field in the channel and a usual density. The cell was aged until 47 anneals and pushes with PET-MAD proposed nothing that r²SCAN put 0.01 eV lower. r²SCAN then relaxed its atoms and its period. A real interface has many local structures, and this is only one.", "method": "Plane-wave PAW DFT in our DFT code, with waves that fade out about a cutoff of 510 eV and end at 561, the one k-point (¼, ¼, ¼) and 0.01 eV of Gaussian smearing. A model of springs sketched routes for this step, with its possible partners and the sides from which they meet. A learned potential followed those, and proposed 3 routes. The meta-GGA r²SCAN took a single point at each one's top, and relaxed the ends of the lowest 2, with all atoms free in a fixed lattice. It ran a climbing-image nudged elastic band of five inner images on 2 of them, and the one with about the lowest top is given, with a preference for the named bonds and for low ends. The screened hybrid HSE06 then relaxed that route's ends and band again. The values in the double range-separated hybrid HISS are single points on HSE06's structures. The values in r²SCAN+rVV10 and the GGA RPBE are single points on r²SCAN's structures. The periodic images of each stage's fitted dipole are removed by this study's own model of layered dielectrics. Every functional's start, top and end were solved with a search for lower electronic states. This is one step at one site of one model, and another mechanism can be lower. The energies have no vibrations, tunnelling or temperature.", "known_errors": "Against 10 measured activation energies of H₂'s reaction with dangling bonds and of the H's loss, with zero-point terms, HSE06 was 0.35 eV off on average (16% of their size). That missed our marks, but beat predicting no change between like cases. The others' mean misses were: HISS 0.36 eV (17%), r²SCAN 0.39 eV (18%). At the Si and Ge of a channel, its barriers counted from H₂ in the gas were on average 0.33 eV too low (21%), and its energies to free an H atom 0.48 eV too high (18%). Some of the measured barriers count from H₂ dissolved in the oxide, which could move that first error by 0.1 eV (6%) either way. Those are all in Si, SiGe, SiC or SiO₂, and no other material's, passivant's or step's energy was checked. In 162 cases drawn at random, a wider search from another seed found a top over 0.1 eV lower in r²SCAN for 11, by up to 1.05 eV (65% of its barrier). In 124 cases, VASP's r²SCAN barrier on the same structures differed by 0.01 eV on average (0.9%). A site alone was relaxed once from the clean stack's structure, with no search for lower forms. ", "notes": ["In HSE06 and r²SCAN an atom over 5 Å away moves by over 0.4 Å between the ends, so the energies may include a change in the stack itself."], "conventions": "The reaction energy is the end's less the start's. Each is this route's own local minimum, with the reactants or the products side by side, and their lowest form can lie well under it. Atoms keep their numbers in the clean stack, but for added ones and the site's own H, which follow those, and z runs across the layers. Each near atom is given in one periodic image, so a bond may cross the cell's edge. An IAO charge is an atom's charge in our DFT code's intrinsic atomic orbitals.", "bonds_in_HSE06": {"broken": ["Si175–Si199", "H284–H285"], "formed": ["Si175–H285", "Si199–H284"]}, "barrier_eV": {"HSE06": 1.9, "HISS": 1.98, "r²SCAN": 1.84, "r²SCAN+rVV10": 1.83, "RPBE": 2.03}, "reverse_barrier_eV": {"HSE06": 2.19, "HISS": 2.45, "r²SCAN": 2.18, "r²SCAN+rVV10": 2.17, "RPBE": 1.94}, "reaction_energy_eV": {"HSE06": -0.29, "HISS": -0.47, "r²SCAN": -0.35, "r²SCAN+rVV10": -0.34, "RPBE": 0.09}, "eV over the neutral site alone and H₂ in the gas": {"start": {"HSE06": 0.07, "HISS": 0.05, "r²SCAN": 0.02, "r²SCAN+rVV10": -0.07, "RPBE": 0.2}, "top": {"HSE06": 1.97, "HISS": 2.02, "r²SCAN": 1.86, "r²SCAN+rVV10": 1.76, "RPBE": 2.23}, "end": {"HSE06": -0.23, "HISS": -0.43, "r²SCAN": -0.32, "r²SCAN+rVV10": -0.41, "RPBE": 0.29}}, "agreement_of_the_functionals": {"spread_of_the_barrier": "0.20 eV, or 11% of HSE06's barrier", "all_give_the_reaction_energy_one_sign": false}, "paths": {"HSE06": {"distance_along_it_angstrom": [0.0, 1.02, 2.12, 2.96, 3.99, 5.29, 6.81], "uncorrected_energy_eV": [0.0, 0.05, 0.15, 0.47, 1.9, 0.12, -0.29], "lengths_angstrom": {"Si175–Si199": [2.45, 2.46, 2.47, 2.5, 2.73, 3.16, 3.34], "Si175–H285": [4.49, 3.85, 3.05, 2.55, 1.94, 1.46, 1.47], "Si199–H284": [3.75, 3.2, 2.81, 2.38, 1.71, 1.47, 1.47], "H284–H285": [0.74, 0.74, 0.74, 0.75, 1.07, 1.81, 1.83]}}, "r²SCAN": {"distance_along_it_angstrom": [0.0, 1.01, 2.0, 3.07, 4.03, 5.4, 6.93], "uncorrected_energy_eV": [0.0, 0.04, 0.13, 0.52, 1.84, 0.06, -0.35], "lengths_angstrom": {"Si175–Si199": [2.46, 2.46, 2.47, 2.51, 2.74, 3.18, 3.36], "Si175–H285": [4.51, 3.8, 3.17, 2.51, 1.95, 1.46, 1.47], "Si199–H284": [3.73, 3.2, 2.93, 2.34, 1.72, 1.47, 1.47], "H284–H285": [0.74, 0.74, 0.74, 0.75, 1.08, 1.81, 1.85]}}}, "hydrogen's_vibrations_in_r²SCAN": {"moving_atoms_with_all_others_held": ["H284", "H285"], "harmonic_modes_per_cm": {"start": [145, 203, 220, 234, 349, 4418], "top": ["1210i", 665, 1038, 1151, 1514, 1823], "end": [726, 765, 816, 1009, 2232, 2298], "H₂ in the gas": [4437]}, "zero_point_energy_to_add_eV": {"barrier": {"H": 0.039, "D": 0.027}, "top_over_H₂_in_the_gas": {"H": 0.11, "D": 0.08}, "reverse_barrier": {"H": -0.103, "D": -0.073}, "reaction_energy": {"H": 0.141, "D": 0.1}}}, "rates": {"about": "Estimates as (kT/h) exp(−barrier/kT), with any zero-point term above, and with no entropy or tunnelling. They are for atoms that already lie as at that end, so the supply of a reactant isn't in them. A barrier under 0.15 eV has none, nor has a path with no top between its ends, or an end that is held or that lies over a dip. The isotope ratio is from the harmonic partition functions of the modes above. An error of 0.1 eV is a factor of 18 at 125 °C, and of 6 at 400 °C.", "forward at 125 °C": {"log10_per_second": {"HSE06": -11.6, "HISS": -12.6, "r²SCAN": -10.9, "r²SCAN+rVV10": -10.7, "RPBE": -13.3}, "spread_in_decades": 2.6, "rate_over_that_with_D_for_every_moving_H": 1.9}, "forward at 400 °C": {"log10_per_second": {"HSE06": -1.4, "HISS": -2.0, "r²SCAN": -0.9, "r²SCAN+rVV10": -0.8, "RPBE": -2.3}, "spread_in_decades": 1.5, "rate_over_that_with_D_for_every_moving_H": 2.0}, "reverse at 125 °C": {"log10_per_second": {"HSE06": -13.5, "HISS": -16.8, "r²SCAN": -13.4, "r²SCAN+rVV10": -13.2, "RPBE": -10.3}, "spread_in_decades": 6.5, "rate_over_that_with_D_for_every_moving_H": 2.6}, "reverse at 400 °C": {"log10_per_second": {"HSE06": -2.5, "HISS": -4.4, "r²SCAN": -2.4, "r²SCAN+rVV10": -2.3, "RPBE": -0.6}, "spread_in_decades": 3.8, "rate_over_that_with_D_for_every_moving_H": 1.9}}, "electrons_in_HSE06": {"gap of 4H-SiC, eV": 3.13, "start": {"iao_charges": {"H284": 0.0, "H285": -0.01, "Si199": 1.33, "Si175": 0.7}}, "top": {"iao_charges": {"H284": -0.14, "H285": 0.04, "Si199": 1.46, "Si175": 0.68}, "localised orbitals over the valence edge of 4H-SiC": [{"eV": 0.52, "spin": "both", "filling": 1.0, "largest_shares": {"H284": 0.24, "Si175": 0.17, "H285": 0.15, "N188": 0.05}}]}, "end": {"iao_charges": {"H284": -0.18, "H285": -0.12, "Si199": 1.46, "Si175": 0.9}}}, "ends_in_HSE06": {"start": [{"atom": "H284", "bonds_angstrom": {"H285": 0.743}}, {"atom": "H285", "bonds_angstrom": {"H284": 0.743}}, {"atom": "Si199", "bonds_angstrom": {"O266": 1.611, "O251": 1.662, "N188": 1.75, "Si175": 2.453}, "bond_angles_degrees": [94.3, 98.7, 103.3, 109.8, 111.4, 137.4]}, {"atom": "Si175", "bonds_angstrom": {"C159": 1.891, "C160": 1.904, "C157": 1.904, "Si199": 2.453}, "bond_angles_degrees": [92.0, 95.1, 103.1, 108.5, 112.2, 144.3]}], "end": [{"atom": "H284", "bonds_angstrom": {"Si199": 1.47}}, {"atom": "H285", "bonds_angstrom": {"Si175": 1.467}}, {"atom": "Si199", "bonds_angstrom": {"H284": 1.47, "O266": 1.599, "O251": 1.645, "N188": 1.728}, "bond_angles_degrees": [102.3, 102.5, 109.3, 110.3, 115.1, 117.2]}, {"atom": "Si175", "bonds_angstrom": {"H285": 1.467, "C160": 1.855, "C159": 1.878, "C157": 1.886}, "bond_angles_degrees": [105.2, 107.9, 108.5, 108.9, 112.6, 113.4]}]}, "near_atoms_in_HSE06_angstrom": {"start": {"H285": [1.17, 1.27, 2.24], "H284": [1.41, 0.61, 2.5], "Si199": [-0.94, -1.24, 0.23], "Si175": [-0.52, 0.13, -1.77], "O251": [0.11, -2.45, -0.22], "O266": [-0.95, -1.03, 1.83], "C159": [0.84, -1.0, -2.45], "N188": [-2.58, -1.72, -0.12], "C160": [0.0, 1.85, -2.38], "H182": [2.94, 1.1, 0.48], "Si166": [2.56, -0.33, -1.9], "Si180": [0.35, -2.7, -1.85], "C157": [-2.23, -0.28, -2.49], "O232": [-0.93, 3.3, -0.24], "Si178": [1.83, 2.21, -1.88], "N187": [-3.47, 0.96, -0.04], "O282": [1.48, 3.31, 0.89], "Si169": [-2.65, -2.0, -1.86], "Si220": [-3.82, -0.67, 0.49], "Si176": [-1.23, 3.16, -1.86], "Si170": [-3.47, 0.97, -1.81], "Si201": [-1.26, -1.63, 3.3], "O256": [2.51, -1.48, 2.97], "O273": [1.32, -3.54, 2.02], "Si144": [0.81, -1.01, -4.35], "O260": [-1.52, -0.35, 4.25], "Si145": [-0.03, 1.88, -4.32], "Si142": [-2.19, -0.29, -4.35], "O240": [0.02, 1.77, 4.99]}, "top, those over 0.1 Å from the start": {"H285": [0.0, 0.0, 0.0], "H284": [0.51, -0.38, 0.85], "Si199": [-0.85, -1.32, 0.4], "Si175": [-0.53, 0.18, -1.85], "O266": [-1.18, -1.24, 1.96], "N188": [-2.5, -1.65, -0.14], "Si201": [-1.33, -1.74, 3.48], "O260": [-1.51, -0.4, 4.36]}, "end, those over 0.1 Å from the start": {"H285": [-0.51, 0.39, -0.47], "H284": [-0.51, -0.39, 1.18], "Si199": [-1.04, -1.67, 0.7], "Si175": [-0.49, 0.31, -1.93], "O266": [-1.43, -2.42, 2.06], "C160": [0.02, 2.0, -2.51], "Si178": [1.83, 2.3, -1.94], "Si169": [-2.61, -1.91, -1.87], "Si201": [-1.38, -2.06, 3.62], "O260": [-1.51, -0.52, 4.14], "Si145": [-0.02, 1.99, -4.4], "O240": [0.03, 1.61, 4.99]}}, "other_routes_in_r²SCAN": ["Its top lies 0.11 eV over the given one's."], "run_times": ["r²SCAN relaxation in our DFT code (283 atoms): 42 s on 16 vCPUs (AMD EPYC).", "r²SCAN single point with a search for lower states in our DFT code, 5 runs (282 to 284 atoms): 96 to 263 s each on 16 vCPUs (AMD EPYC, Intel Xeon).", "sketches of the reaction's routes from a model of springs: 5 s on 2 vCPUs (AMD EPYC).", "searches for saddles and their ends with a learned potential, and not DFT (284 atoms): 75 s on one shared H100.", "r²SCAN single point in our DFT code, 3 runs (284 atoms): 34 to 84 s each on 16 vCPUs (AMD EPYC 9755, AMD EPYC 9R45, Intel Xeon 6975P-C).", "r²SCAN relaxation of a reaction's end in our DFT code, 5 runs (282 to 284 atoms): 71 to 182 s each on 16 vCPUs (AMD EPYC, AMD EPYC 9755, AMD EPYC 9R45, Intel Xeon).", "r²SCAN elastic band in our DFT code, 2 runs (284 atoms): 1,100 to 1,591 s each on 16 vCPUs (AMD EPYC 9755, Intel Xeon 6975P-C).", "HSE06 relaxation in our DFT code (283 atoms): 272 s on 16 vCPUs (AMD EPYC).", "HSE06 single point with a search for lower states in our DFT code, 5 runs (282 to 284 atoms): 30 to 34 s each on one H100.", "HSE06 relaxation of a reaction's end in our DFT code, 2 runs (284 atoms): 244 to 533 s each on 16 vCPUs (AMD EPYC 9755, Intel Xeon).", "HSE06 elastic band in our DFT code (284 atoms): 2,441 s on 32 vCPUs (Intel Xeon).", "HSE06 relaxation of a reaction's end in our DFT code (282 atoms): 14 s on one H100.", "HISS single point with a search for lower states in our DFT code, 4 runs (282 to 284 atoms): 45 to 47 s each on one H100.", "HISS single point with a search for lower states in our DFT code (283 atoms): 56 s on one H200.", "RPBE single point with a search for lower states in our DFT code, 5 runs (282 to 284 atoms): 116 to 218 s each on 16 vCPUs (AMD EPYC, Intel Xeon).", "r²SCAN+rVV10 single point with a search for lower states in our DFT code, 5 runs (282 to 284 atoms): 110 to 223 s each on 16 vCPUs (AMD EPYC, Intel Xeon).", "r²SCAN displacements of hydrogen in our DFT code, 3 runs (284 atoms): 255 to 379 s each on 16 vCPUs (AMD EPYC, Intel Xeon)."]}